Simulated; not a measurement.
{"formula": "CuCr4GeS8", "space_group": "F-43m", "property": "optical response and colour of a metal", "method": {"name": "r²SCAN", "program": "dft", "known_error": "In our tests on 21 metals, its reflectance near 633 nm missed the measured one by 4 percentage points in the median, but by 19 to 28 in copper, TiN and AuAl₂, and in an earlier test by 38 in VN."}, "notes": ["The spectrum is that of independent particles, without local fields or spin–orbit coupling. The free electrons' damping isn't calculated, but taken as 0.1 eV. The transitions between bands are smeared by 0.1 eV, and their lifetimes, which would smooth peaks and dips, are left out.", "A reflectance is a flat surface's at normal incidence, and the colour is that of its mirror reflection in daylight. They and ε are means over polarisations. The film is free-standing and has that mean ε, and the sunlight is AM1.5G. The sphere is far smaller than the wavelength, and a value for a range is a mean over photon energy. The dip is the lowest clear local minimum from 390 to 750 nm, and its place is only rough.", "These are the figures of the magnetic order that is given, and can change much with that order. The plasma energy and colour can be far off if the moments are false.", "The remaining notes are on the crystal's structure and ground state.", "Without a U, r²SCAN can turn an insulating sulfide or selenide with moments into a metal, as r²SCAN did GaV₄S₈ in our tests, though most such metals had no gap in HSE06 either.", "r²SCAN can give a metal moments that are too large, or that the real one lacks, and can choose the wrong order."], "caution": "Some of these results are doubtful; see the notes after them.", "structure": {"cell": {"a": 9.994}, "sites": [["Cu", "4a", 0, 0, 0], ["Cr", "16e", 0.6287, 0.6287, 0.6287], ["Ge", "4c", 0.25, 0.25, 0.25], ["S", "16e", 0.387, 0.387, 0.387], ["S", "16e", 0.8669, 0.8669, 0.8669]], "relaxed_in": "r²SCAN", "starting_structure": "a guess, made by putting other elements into another crystal's structure, and relaxing or resizing it with learned potentials"}, "values": {"unscreened_plasma_energy_of_free_electrons_eV": null, "lowest_plasmon_eV": null, "interband_onset_eV": 0.55, "reflectance_percent": {"450 nm": 34, "550 nm": 39, "633 nm": 32, "650 nm": 32}, "permittivity_at_633_nm": {"ε1": 9.5, "ε2": 6.4}, "dip_in_reflectance": {"wavelength_nm": 640, "reflectance_percent": 32}, "interband_ε2": {"0.5 eV": 0.41, "0.75 eV": 1.9, "1 eV": 3.1, "1.25 eV": 5.5, "1.5 eV": 9.5, "2 eV": 6.4, "3 eV": 8.0, "5 eV": 6.8}, "colour_CIELAB": {"L*": 67, "a*": -7, "b*": 3, "C*": 8}, "sunlight_absorbed_by_an_opaque_piece_percent": 65, "daylight_through_a_10_nm_film_percent": 39, "absorption_of_a_small_sphere_in_water_um2_per_um3": {"400 to 700 nm": 12, "700 to 1350 nm": 3.0}, "mean_interband_ε2_from_800_to_2500_nm": 4.2}, "ground_state": {"method": "r²SCAN", "program": "dft", "energy_above_hull_meV_per_atom": 4, "magnetic_order": "ferromagnetic"}, "notes_on_the_results": {"notes": ["In this method it is a semimetal, whose few free carriers depend on how the Fermi level is smeared. Their plasma energy comes out about 1.1 eV, which is too rough to count as a value, and the plasmon gets none either.", "Up to 8 eV, the mean ε₂ of the transitions between bands has local peaks of 10 at 1.6 eV, 12 at 2.4 eV, 9.4 at 3.9 eV and 8.3 at 5.7 eV. It first reaches 1 at 0.55 eV.", "Between 0.5 and 5 eV, a small sphere of it in water absorbs with its most prominent peak at 1.84 eV, where its cross-section for each volume is 8.0 μm² per μm³ and ε is 8.3 + 8.9i. By 5 eV that cross-section has risen further, to 44. The sphere's plasmon needs ε₁ near −3.5 and a small ε₂."]}, "run_times": {"this_property": ["r²SCAN single point with independent-particle optics (14 atoms, 432 k-points, 94 empty bands, spin-polarised): 6.3 min on 16 vCPUs (AMD EPYC)."]}}